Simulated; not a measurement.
{"formula": "Ni2RhSb", "space_group": "I-4m2", "property": "optical response and colour of a metal", "method": {"name": "r²SCAN", "program": "dft", "known_error": "In our tests on 21 metals, its reflectance near 633 nm missed the measured one by 4 percentage points in the median, but by 19 to 28 in copper, TiN and AuAl₂, and in an earlier test by 38 in VN."}, "notes": ["The spectrum is that of independent particles, without local fields or spin–orbit coupling. The free electrons' damping isn't calculated, but taken as 0.1 eV. The transitions between bands are smeared by 0.1 eV, and their lifetimes, which would smooth peaks and dips, are left out.", "A reflectance is a flat surface's at normal incidence, and the colour is that of its mirror reflection in daylight. They and ε are means over polarisations. The film is free-standing and has that mean ε, and the sunlight is AM1.5G. The sphere is far smaller than the wavelength, and a value for a range is a mean over photon energy.", "The lowest plasmon is taken as the first energy at which ε₁ rises through zero with an ε₂ under 2, or under 5 if that zero is sharp. The strongest peak of energy loss can lie far higher. Over 8 eV ε₁ often grazes zero, so the plasmon can be many eV wide, and another zero could have counted. Its energy hasn't been tested against measurement."], "values": {"unscreened_plasma_energy_of_free_electrons_eV": 4.87, "least_unscreened_plasma_energy_over_polarisations_eV": 4.18, "polarisation_of_plasmon_and_onset": "along c", "lowest_plasmon_eV": 16.37, "interband_onset_eV": null, "reflectance_percent": {"450 nm": 49, "550 nm": 58, "633 nm": 61, "650 nm": 62}, "permittivity_at_633_nm": {"ε1": -7.0, "ε2": 19}, "interband_ε2": {"0.5 eV": 63, "0.75 eV": 37, "1 eV": 35, "1.25 eV": 32, "1.5 eV": 27, "2 eV": 18, "3 eV": 9.4, "5 eV": 8.0}, "plasmonic_quality_−ε1/ε2_at_633_nm": 0.36, "colour_CIELAB": {"L*": 80, "a*": 0, "b*": 9, "C*": 9}, "sunlight_absorbed_by_an_opaque_piece_percent": 39, "daylight_through_a_10_nm_film_percent": 28, "width_of_hyperbolic_range_eV": 0.0, "absorption_of_a_small_sphere_in_water_um2_per_um3": {"400 to 700 nm": 20, "700 to 1350 nm": 4.7}, "mean_interband_ε2_from_800_to_2500_nm": 36}, "structure": {"cell": {"a": 3.841, "c": 7.321}, "sites": [["Ni", "2a", 0, 0, 0], ["Ni", "2c", 0, 0.5, 0.25], ["Rh", "2b", 0, 0, 0.5], ["Sb", "2d", 0, 0.5, 0.75]], "relaxed_in": "r²SCAN", "starting_structure": "a calculated one from the Alexandria database"}, "ground_state": {"method": "r²SCAN", "program": "dft", "energy_above_hull_meV_per_atom": 104, "magnetic_order": "none"}, "notes_on_the_results": {"notes": ["The free electrons' plasma energy is 4.87 eV (4.2 across c and 6.0 along c). The plasmon is given for light polarised along c, where the crystal conducts best. That polarisation's ε₁ first rises through zero at 3.07 eV, but with an ε₂ of 10 that is too damped to count as a plasmon. The lowest zero that is sharp, or has little loss, is the plasmon at 16.37 eV.", "Up to 8 eV, the mean ε₂ of the transitions between bands has local peaks of 65 at 0.5 eV and 8.4 at 4.7 eV. For light polarised along c, the ε₂ of the transitions between bands is already over 1 at 0.3 eV, the lowest energy that is looked at, so no onset is given. A clear window, in which it stays under 1 just above the plasmon, is looked for only where the plasmon lies under 5 eV.", "At 633 nm, depending on the polarisation, it reflects 63% across c and 58% along c, a contrast of 5 points.", "Between 0.5 and 5 eV, a small sphere of it in water absorbs with its most prominent peak at 4.20 eV, where its cross-section for each volume is 44 μm² per μm³ and ε is −0.77 + 7.3i for the polarisation that absorbs most. The sphere's plasmon needs ε₁ near −3.5 and a small ε₂.", "From 3.43 eV to 4.28 eV, ε₁ is negative for one polarisation and positive for another, and that is the widest of several such stretches. But to count as hyperbolic it has to be larger in size than ε₂ in both, and no such range is 0.05 eV wide. Within that stretch it comes nearest at 3.75 eV, where ε is 1.3 + 6.7i across c and −1.9 + 9.6i along c."]}, "run_times": {"this_property": ["r²SCAN single point with independent-particle optics (4 atoms, 1,024 k-points, 68 bands, k·p interpolation between the k-points): 77 s on 4 vCPUs (Intel Xeon)."]}}